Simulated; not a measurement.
{"formula": "BiFePtO6", "space_group": "P-31c", "property": "Bader charges", "method": {"name": "r²SCAN+U (U = 2.5 eV on Fe), with Bader's analysis of the density", "program": "our DFT code", "known_error": "In our tests on over 100 crystals, our DFT code's and VASP's mean charges of an element differed by 0.01 e in the median, and by about 0.3 e at most, in perchlorates, where our DFT code's match a calculation with all the electrons."}, "notes": ["A Bader charge is not an oxidation state: in a salt it's usually smaller, and in an alloy it also counts how the atoms share the space.", "Our own script averages the atoms' charges, and gives any maximum of the density on a bond between two like atoms of a non-metal or metalloid to those atoms.", "Electrons between the atoms, as in an electride, count as an atom's unless the density has a maximum there.", "The values leave out spin–orbit coupling.", "The remaining notes are on the crystal's structure and ground state.", "r²SCAN+U can choose the wrong magnetic order, or give one to a crystal that really has none."], "caution": "The crystal's structure or ground state is in some doubt; see the notes after the results.", "values": {"mean_charges_e": {"Bi": 2.47, "Fe": 1.96, "Pt": 1.73, "O": -1.03}, "mean_basin_volumes_Å3": {"Bi": 14.1, "Fe": 7.2, "Pt": 12.0, "O": 12.0}}, "structure": {"cell": {"a": 5.145, "c": 9.208}, "sites": [["Bi", "2b", 0, 0, 0], ["Fe", "2c", "1/3", "2/3", 0.25], ["Pt", "2d", "2/3", "1/3", 0.25], ["O", "12i", -0.001, 0.3517, 0.6323]], "relaxed_in": "r²SCAN+U (U = 2.5 eV on Fe)", "starting_structure": "a calculated one from the Alexandria database"}, "ground_state": {"method": "r²SCAN+U", "program": "our DFT code", "energy_above_hull_meV_per_atom": 74, "magnetic_order": "antiferromagnetic"}, "notes_on_the_results": {"notes": ["The remaining notes are on the crystal's structure and ground state.", "The crystal comes out as a metal with its U, which suits insulators: a U favours moments, and an order of charges or orbitals that would open a gap can be missed."]}, "run_times": {"this_property": ["Our DFT code, r²SCAN+U single point with Bader charges (36 atoms, 300 k-points, spin-polarised): 2.3 min on 16 vCPUs (AMD EPYC)."]}}